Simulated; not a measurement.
{"formula": "Pb3GeO5", "space_group": "P2_1", "property": "point defect", "of": {"defect": "interstitial Ge"}, "method": {"name": "r²SCAN supercell at one k-point, searched from several starting structures in PBEsol, corrected for its size, and set against HSE06's band edges", "program": "VASP 6.6.1, with our DFT code for the band edges and the permittivity, and pydefect 0.10.1 for the correction"}, "notes": ["Charges from +4 to 0 were calculated, in a supercell of 72 atoms whose images lie 11.1 Å apart. There, at one mean-value k-point, away from Γ, VASP relaxed 19 defect structures with PBEsol, and then, with r²SCAN, the best at each charge that the defect held. A relaxation stops, often at its first step in the second functional, once it is predicted to gain under 4 meV more in the first or 8 meV in the second, and that gain is counted. One that runs out of steps may have up to 50 meV left. The size correction (after Kumagai and Oba) uses a static permittivity of 12 to 28 by axis.", "The remaining notes are on the crystal's structure and ground state.", "The gap in r²SCAN is typically 20 to 30% too narrow, by our tests.", "With spin–orbit coupling a gap in r²SCAN is usually too narrow, so it needn't be nearer the real one than the gap without."], "caution": "Some of these results are doubtful; see the notes after them.", "values": {"host_band_gap_eV": 3.31, "stable_charges": [4, 2, 0], "further_charges_may_be_stable": true, "transition_levels": [{"charges": "+4/+2", "above_valence_band_eV": 1.49, "below_conduction_band_eV": 1.82}, {"charges": "+2/0", "above_valence_band_eV": 2.38, "below_conduction_band_eV": 0.93}], "formation_energy_with_fermi_level_at_valence_band_top_eV": {"+4": -4.36, "+3": -2.43, "+2": -1.38, "+1": 1.28, "0": 3.38}, "formation_energy_with_fermi_level_in_mid_gap_eV": 1.93, "growth_for_these_energies": {"favours_the_defect": "most", "chemical_potentials_from_elements_at_0_K_eV": {"Ge": -0.71}, "in_equilibrium_with": ["elemental Pb", "solid Pb₅Ge₃O₁₁ from the Materials Project"]}, "opposite_growth": {"chemical_potentials_from_elements_at_0_K_eV": {"Ge": -3.59}, "in_equilibrium_with": ["O₂ gas at 1000 K and 1 bar", "solid PbO from the Materials Project"], "adds_to_formation_energy_eV": 2.88}, "capture_of_a_carrier": {"charge_before": 3, "captures": "hole", "zero_phonon_line_eV": 1.92, "relaxation_energy_eV": 1.15, "mean_phonon_energy_meV": 44, "huang_rhys_factor": null, "classical_barrier_to_nonradiative_capture_eV": 0.13, "emission_peak_if_radiative_eV": 0.78, "emission_width_at_300_K_eV": 0.64}}, "structure": {"cell": {"a": 5.314, "b": 10.552, "c": 5.543, "beta": 93.17}, "sites": [["Pb", "2a", 0.0058, 0, 0.019], ["Pb", "2a", 0.0146, 0.7332, 0.4953], ["Pb", "2a", 0.476, 0.2487, 0.0526], ["Ge", "2a", 0.4758, 0.0082, 0.5536], ["O", "2a", 0.1248, 0.6936, 0.8933], ["O", "2a", 0.2, 0.5434, 0.4029], ["O", "2a", 0.3332, 0.0691, 0.8109], ["O", "2a", 0.3296, 0.0904, 0.3058], ["O", "2a", 0.4265, 0.8446, 0.5323]], "relaxed_in": "r²SCAN", "starting_structure": "a measured one from the Crystallography Open Database"}, "ground_state": {"method": "r²SCAN", "program": "our DFT code", "energy_above_hull_meV_per_atom": 0, "magnetic_order": "none"}, "notes_on_the_results": {"notes": ["Aligned by the mean electrostatic potential, HSE06's valence-band top lies 0.41 eV below r²SCAN's, and its conduction-band bottom 0.14 eV above r²SCAN's, whose gap is 2.76 eV with the supercell's settings. These values leave out spin–orbit coupling, which narrows the ground state's gap by 0.17 eV. Unless it is said below, a deep level stays put while those edges move, so its depth changes by that edge's shift.", "The level (+4/+2) takes more than one electron at once (negative U), and there the charge +3 lies 0.44 eV higher. The level (+2/0) takes more than one electron at once (negative U), and there the charge +1 lies 0.28 eV higher.", "At a charge of +2, it has 3 O at 1.86 to 1.91 Å, and one Pb atom has moved 1.3 Å away from it. At a charge of +4, it has 4 O at 1.76 to 1.83 Å, and 2 Pb atoms have moved 1.0 to 1.2 Å away from it. At a charge of 0, it has 2 O at 1.92 Å, and one O atom has moved 1.5 Å away from it.", "From its element at 0 K, whatever else that would form, it costs 0.71 eV less.", "At a charge of +3 the defect can capture a hole from the valence-band top, which frees 1.92 eV. The atoms then move, by 6.7 amu^½ Å in mass-weighted distance, and give 1.15 eV to phonons, so the emission peaks at 0.78 eV. Of that relaxation, 0.22 eV is the correction for the cell's size, mostly for the ions' polarisation beyond it. The motion and its forces are only those within the cell. By the forces that set off that motion, the phonons' mean energy is 44 meV, and so the Huang–Rhys factor is 26. That makes the band 0.53 eV wide at half its height in the cold, and 0.64 eV at 300 K. The two states' parabolas cross 0.13 eV up, which is the classical barrier to capture without light. Any error in HSE06's gap passes into these energies. This capture is at the level (+4/+3), 1.92 eV above the valence-band top and 1.38 eV below the conduction-band bottom. That isn't among the levels above, since the state at a charge of +3 misses being stable by 0.44 eV where it comes nearest. In that state, with one unpaired electron and 73% of the atoms' spin on one Ge, one Pb and three O, it has 4 O at 1.82 to 1.93 Å, and 2 Pb atoms have moved 1.0 to 1.1 Å away from it. Stiff modes rule the phonons' mean energy, and far softer ones the atoms' motion, so that Huang–Rhys factor can't be trusted. The hole is taken from its band's edge, though by this method it first traps itself in this crystal, by 0.31 eV, which would lower the zero-phonon line by as much. In our tests in GaN, this method's emission peaks were 0.15 to 0.9 eV too low.", "No run was made at a negative charge, since the search stops where PBEsol shows no level of the defect's own for more electrons, so such a state isn't ruled out.", "O₂ is taken as no richer than at 1000 K and 1 bar, and all else is at 0 K. With the Fermi level less than 1.09 eV above the valence-band top its energy is below zero, so it would form until it had pushed the Fermi level back.", "The size correction reaches 1.9 eV, so the energy at a charge of +4 is less sure. Each charge's spin was chosen at a k-point that splits degenerate levels, and in PBEsol unless another came close there, so a higher one may be the true one. Only its likeliest places were calculated, so a lower one may have been missed. Only the nearest neighbours are listed, so longer bonds may be left out. In such a compound of Pb, HSE06's gap may be too wide as well as too narrow, and the levels' depths err with it. The edges' error also passes into the formation energies of charged states, and of those with a shallow or localised carrier.", "The remaining notes are on the crystal's structure and ground state.", "Learned potentials relaxed some other structures of this formula and put them higher, and DFT didn't calculate them, so one may still be lower."], "on_the_method": {"known_error": "This sort of defect wasn't checked systematically, but donors' levels deeper than 0.1 eV were 0.4 eV from measured ones on average, and anion vacancies' 0.6 eV; formation energies were 0.5 eV off for Schottky and Frenkel pairs, nearly all in halides, and a like calculation of neutral oxygen vacancies was 0.8 eV off."}}, "run_times": {"this_property": ["Our DFT code, r²SCAN single point (18 atoms, 36 k-points): 20 s on 4 vCPUs (Intel Xeon 6975P-C).", "Our DFT code, HSE06 single point with band energies (18 atoms, 45 k-points, bands at 2 k-points): 2.7 min on 16 vCPUs (AMD EPYC).", "Our DFT code, r²SCAN single point with band energies (18 atoms, 64 k-points, bands at 4 k-points): 16 s on 4 vCPUs (AMD EPYC).", "Our DFT code, r²SCAN DFPT Γ-point phonons, permittivity and Born charges with their ground state (18 atoms, 48 k-points, further k-points of its own for the field's response): 83 s on 16 vCPUs (AMD EPYC).", "pydefect, finite-size charge corrections, 20 runs: 2 to 3 s each on 4 vCPUs (AMD EPYC), summing to 48 s.", "Its runs, timed or not, include those on the perfect crystal, and any on an element, but not those behind its hull of competing phases."]}}